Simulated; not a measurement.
{"property": "charge levels of a point defect", "host": "quartz-type GeO₂", "formula": "GeO2", "space_group": "P3_121", "defect": "B on a site of Ge", "symbol": "B_Ge", "method": "The defects' values and the gaps are calculated by DFT, and not measured. The main ones are the hybrid HSE06's, with PBE0's and r²SCAN's beside them where those were obtained. The program is the DFT code, a plane-wave PAW code, at 420 eV, with one mean-value k-point in each supercell. In every functional the cell is held at r²SCAN's lattice, and the host's sites and the distances between them are r²SCAN's. At each charge r²SCAN relaxed many starts in the small cell (sites, bonds made or broken, spins and random moves), and the best of those in the main cell. HSE06 then relaxed the best few at the charges that might be stable, with further starts where a carrier might settle on one atom. PBE0, whose gap is wider, relaxed HSE06's lowest states again. Charged cells have Kumagai and Oba's correction (Phys. Rev. B 89, 195205), by our own code, with the static permittivity. Band edges are the perfect crystal's in the same functional, a hybrid's from a coarse mesh plus r²SCAN's change to a fine one, and they aren't shifted to the measured gap. As a check of the size, r²SCAN's lowest structures were relaxed again in the large cell. There is no spin–orbit coupling, dispersion term or vibrational energy. Each run's spin is collinear and fixed. Open shells with no net spin were tried only on dangling bonds in a covalent crystal, or where some moments had turned over by themselves. Holes on separate anions were mostly tried only with parallel spins, so their net spin is undecided.", "known_error": "Against 60 measured levels of pairs, most of them in Si and none a deep one in an oxide, this method's HSE06 missed by 0.09 eV on average and by at most 0.42, so close levels or spins may be in the wrong order, and 14 of the 60 came out metastable or at or beyond a band's edge. Against 18 measured binding energies HSE06 missed by 0.21 eV on average and by at most 0.74, nearly always binding too strongly. Other functionals' values weren't checked against measurements. Levels in wide-gap oxides and nitrides are probably less sure, since they move with the share of exact exchange. The large cell moved about 95% of r²SCAN's levels and bindings by 0.09 eV or less, though it tends to move a layered host's further. Searching 61 defects again, with three times the random moves, found a lower state in HSE06 for 5 of them, by 0.2 to 0.5 eV, and at 7 of 183 stable charges.", "definitions": "Each charge has the lowest sites, shape and spin that were found for it, so a level may join states on unlike sites. Levels are thermodynamic. Stable charges, structures and unlabelled values are HSE06's. A level at or just beyond an edge is of a localised state, and may lie inside the real gap, above all where HSE06's is too narrow. Another functional's values are for the same charges, from its own valence band, and may lie outside its own gap. They're left out where no such state was obtained in it, or its lowest isn't counted. A state isn't counted if a carrier has over 30% of its weight spread on the far half of the atoms, so shallow, hydrogen-like levels are missing, and such a donor or acceptor shows as charged across the gap. Nor is one in which the host breaks down at an extreme charge, by joining its anions with more holes than the parts bring or by further atoms leaving their sites, though most that have a milder charge's shape do count, as do most pairs with v_O at +2. Such states weren't searched in full. A state's energy is its cell's less the perfect cell's, with its electrons exchanged at the valence band's top and no reservoir for its atoms. Its nearest atoms are in Å from its middle. An atom's moment is the spin in its share of the cell, which can be a neighbour's dangling bond's. A small v is a vacancy.", "notes_with_values_in_HSE06_unless_they_name_another_method": ["Some of these results are doubtful; see the notes after them."], "band_gap_eV": {"HSE06": 5.47, "PBE0": 6.21, "r2SCAN": 4.22}, "stable_charges_in_HSE06": [1, 0, -1], "charge_transition_levels": [{"transition": "(+1/0)", "above_valence_band_eV": {"HSE06": 0.43, "PBE0": 0.81, "r2SCAN": 0.01, "r2SCAN_in_the_large_cell": 0.0}, "below_conduction_band_in_HSE06_eV": 5.04}, {"transition": "(0/-1)", "above_valence_band_eV": {"HSE06": 2.01, "PBE0": 2.41, "r2SCAN": 1.17, "r2SCAN_in_the_large_cell": 1.18}, "below_conduction_band_in_HSE06_eV": 3.46}], "states": [{"method": "HSE06", "charge": 1, "stable_for_fermi_levels_eV": [0.0, 0.43], "net_spin_μB": 2, "structure": "One B lies on a 4-fold site of Ge, with 4 O at 1.38 to 1.56 Å. Its largest moments, in μB, are 0.87 on O, 0.56 on O and 0.45 on O.", "energy_eV": {"HSE06": 4140.327}, "of_which_Kumagai_Oba_correction_eV": 0.163, "nearest_atoms": ["B 0.00 0.00 0.00", "O -0.88 0.98 -0.41", "O 0.93 -0.49 -0.98", "O 0.89 0.30 1.14", "O -0.85 -1.22 0.48"], "next_state_found": {"method": "HSE06", "higher_by_eV": {"HSE06": 0.14}, "net_spin_μB": 2, "structure": "One B lies 0.55 Å from a 4-fold site of Ge, with 3 O at 1.33 to 1.42 Å. Its largest moments, in μB, are 0.96 on O, 0.68 on O and 0.29 on O."}}, {"method": "HSE06", "charge": 0, "stable_for_fermi_levels_eV": [0.43, 2.01], "net_spin_μB": 1, "structure": "One B lies 0.65 Å from a 4-fold site of Ge, with 3 O at 1.37 to 1.38 Å. Its largest moments, in μB, are 0.95 on O.", "energy_eV": {"HSE06": 4140.756}, "of_which_Kumagai_Oba_correction_eV": 0, "nearest_atoms": ["B 0.00 0.00 0.00", "O -0.51 -0.98 -0.81", "O 1.37 0.07 0.13", "O -0.75 0.85 0.79", "O -0.18 1.58 -1.97"], "next_state_found": {"method": "HSE06", "higher_by_eV": {"HSE06": 0.12}, "net_spin_μB": 1, "structure": "One B lies 0.65 Å from a 4-fold site of Ge, with 3 O at 1.37 to 1.38 Å. Its largest moments, in μB, are 0.96 on O."}}, {"method": "HSE06", "charge": -1, "stable_for_fermi_levels_eV": [2.01, 5.47], "net_spin_μB": 0, "structure": "One B lies on a 4-fold site of Ge, with 4 O at 1.47 to 1.49 Å.", "energy_eV": {"HSE06": 4142.766}, "of_which_Kumagai_Oba_correction_eV": 0.38, "nearest_atoms": ["B 0.00 0.00 0.00", "O -0.55 -1.31 -0.37", "O 1.41 -0.18 0.37", "O -0.14 0.88 -1.18", "O -0.70 0.57 1.18"]}], "search": {"charges_tried": [-3, -2, -1, 0, 1, 2], "r2SCAN_relaxations_in_the_small_cell": 241, "r2SCAN_relaxations_in_the_main_cell": 21, "HSE06_relaxations": 22}, "host_crystal": {"lattice": "relaxed in r²SCAN", "primitive_cell_Å": ["4.9865 0.0000 0.0000", "-2.4932 4.3184 0.0000", "0.0000 0.0000 5.6772"], "atoms_Å": ["Ge 2.2495 0.0000 1.8924", "Ge -1.1247 1.9481 3.7848", "Ge 1.3685 2.3703 0.0000", "O -1.2737 3.0090 2.4028", "O 0.5242 1.7109 4.2952", "O 0.7495 3.9169 0.5104", "O 3.2427 0.4015 3.2744", "O 1.2196 1.3094 1.3820", "O 3.0174 2.6075 5.1668"], "static_permittivity_in_r2SCAN_xx_yy_zz": [5.9, 5.9, 6.0], "supercells": {"small": {"atoms": 72, "nearest_image_Å": 10.3}, "main": {"atoms": 126, "nearest_image_Å": 12.4, "matrix": [[0, 1, -2], [2, -1, 0], [-3, -2, 0]], "k_point": [0.23, 0.353, -0.208]}, "large": {"atoms": 270, "nearest_image_Å": 16}}}, "notes_on_the_results": {"notes_with_values_in_HSE06_unless_they_name_another_method": ["B_Ge(+1) has a state in which atoms of the host have joined or left their sites to take the further holes, which isn't counted. It would lie under the less positive charges for a Fermi level below 1.20 eV. The state that is given lies 0.77 eV above it.", "B_Ge(+2) has a state in which atoms of the host have joined or left their sites to take the further holes, which isn't counted. It would lie under the less positive charges for a Fermi level below 1.23 eV.", "In HSE06 the host traps a hole by itself, 0.03 eV from the band's edge, so a further one that a defect holds no more than 0.05 eV deeper isn't counted."]}, "run_times": ["search of many r²SCAN relaxations, four at a time, in the small cell, 6 runs (72 atoms): 466 to 2,130 s each on 16 vCPUs (AMD EPYC).", "r²SCAN relaxation, in the main cell, 22 runs: 32 to 291 s each on 8 vCPUs (AMD EPYC).", "HSE06 band edges, in the primitive cell (9 atoms): 16 s on 32 vCPUs (AMD EPYC).", "r²SCAN band edges, in the primitive cell, 2 runs (9 atoms): 5 to 15 s each on 32 vCPUs (AMD EPYC).", "HSE06 relaxation, in the main cell, 22 runs: 5 to 27 s each on one H100.", "r²SCAN relaxation, in the large cell, 4 runs: 4 to 10 s each on one H100.", "PBE0 relaxation, in the main cell, 5 runs: 5 to 17 s each on one H100.", "PBE0 band edges, in the primitive cell (9 atoms): 15 s on 32 vCPUs (AMD EPYC)."]}